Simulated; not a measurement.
{"formula": "TiNiB", "space_group": "Cmcm", "property": "relaxed structure and formation energy", "method": {"name": "r²SCAN", "program": "dft", "known_error": "On alloys and other crystals with few anions or none in our tests, it missed measured formation enthalpies by 0.05 eV per atom and volumes by 1.5% on average. Its competing phases and elements may have used any of our builds. Put on one zero, their energies agreed within 0.13 meV per atom in nine of ten, but about one magnetic run in fifty ended in another state."}, "notes": ["A learned potential took the relaxation's first steps, and DFT finished it. No distortion of lower symmetry was looked for, except any that an order of spins or orbitals brings, so the crystal may be unstable against one.", "The hull is built from a list of measured and predicted phases of these elements, in the same method. Most of those were relaxed by a learned potential and then loosely by DFT, which in a few left the potential's cell as it was.", "In our tests the cohesive energies of 22 transition metals missed by 0.4 eV per atom on average, and a compound carries its elements' errors in proportion.", "The states at the Fermi level are averaged over about 0.1 eV.", "Our list of phases has no other structure of this formula, so none was compared."], "structure": {"cell": {"a": 3.159, "b": 13.119, "c": 3.009}, "sites": [["Ti", "4c", 0, 0.0999, 0.25], ["Ni", "4c", 0, 0.2993, 0.25], ["B", "4c", 0, 0.4656, 0.25]], "relaxed_in": "r²SCAN", "before_relaxation": {"source": "a calculated one from the Alexandria database", "space_group": "Cmcm", "cell": {"a": 3.184, "b": 13.22, "c": 3.018}, "sites": [["Ti", "4c", 0, 0.0988, 0.25], ["Ni", "4c", 0, 0.2994, 0.25], ["B", "4c", 0, 0.4659, 0.25]]}}, "values": {"formation_energy_eV_per_atom": -0.711, "energy_above_hull_meV_per_atom": 68, "cohesive_energy_eV_per_atom": 5.89, "band_gap_eV": 0.0, "states_at_fermi_level_per_eV_per_atom": 0.57, "unenhanced_sommerfeld_coefficient_mJ_per_K2_per_mol_of_atoms": 1.33, "density_g_per_cm3": 6.25, "volume_Å3_per_atom": 10.39, "magnetic_order": "none", "dimensions_of_bonding": 3, "is_polar": false, "nearest_neighbours_Å": {"B–B": 1.75, "Ni–B": 2.18, "Ti–B": 2.34}, "neighbours": {"Ti": "6 B (4 at 2.34 and 2 at 2.37 Å), 5 Ni (4 at 2.55 and 1 at 2.62 Å) and 6 Ti (2 at 3.01, 2 at 3.02 and 2 at 3.16 Å)", "Ni": "1 B at 2.18 Å, 4 Ni at 2.54 Å and 5 Ti (4 at 2.55 and 1 at 2.62 Å)", "B": "2 B at 1.75 Å (118° apart), 1 Ni at 2.18 Å and 6 Ti (4 at 2.34 and 2 at 2.37 Å)"}, "lowest_mixture_of_other_formulas": [{"formula": "TiB2", "space_group": "P6/mmm", "share_of_atoms": 0.5, "formation_energy_eV_per_atom": -1.115, "structure_is_from": "the Materials Project"}, {"formula": "TiNi3", "space_group": "P6_3/mmc", "share_of_atoms": 0.333, "formation_energy_eV_per_atom": -0.465, "structure_is_from": "the Materials Project"}, {"formula": "TiNi", "space_group": "Cmcm", "share_of_atoms": 0.167, "formation_energy_eV_per_atom": -0.4, "structure_is_from": "the Materials Project"}], "energy_above_that_mixture_meV_per_atom": 68}, "notes_on_the_results": {"notes": ["The formation energy is relative to ω-Ti (lower in r²SCAN than its usual form), ferromagnetic fcc Ni and α-rhombohedral B.", "No lower state came from starting with parallel or opposed spins."]}, "run_times": {"relaxation_and_ground_state": ["The learned potential PET-OMat, first guess at the structure, which DFT may not use (6 atoms): 10 s on 4 vCPUs (AMD EPYC).", "r²SCAN single point, 9 runs: from 6 s (6 atoms, 512 k-points, light settings) to 28 s (12 atoms, 256 k-points, spin-polarised, light settings) on 4 vCPUs (AMD EPYC), summing to 2.0 min.", "r²SCAN single point, 3 runs (12 atoms, 288 k-points, spin-polarised, light settings): 11 to 19 s each on 16 vCPUs, summing to 46 s.", "r²SCAN relaxation (6 atoms, 576 k-points, 8 steps): 22 s on 4 vCPUs (AMD EPYC).", "r²SCAN relaxation (6 atoms, 1,404 k-points, 4 steps): 11 s on 16 vCPUs (AMD EPYC).", "r²SCAN single point with band energies (6 atoms, 720 k-points, bands at 550 k-points): 7 s on 16 vCPUs (AMD EPYC).", "Together these used 27 vCPU-minutes."]}}